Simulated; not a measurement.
{"formula": "Rb2MnInI6", "space_group": "P-1", "property": "band gap", "method": {"name": "HSE06, without phonons or spin–orbit coupling", "program": "dft", "known_error": "In our tests HSE06 left no gap in two magnets that are measured to have one of about 1 eV or more."}, "notes": ["The calculation keeps the crystal's symmetry, so it could miss a gap that needs orbitals or charges to order, or atoms to pair.", "The remaining notes are on the crystal's structure and ground state.", "r²SCAN+U+rVV10 can choose the wrong magnetic order, or give one to a crystal that really has none."], "caution": "The crystal's structure or ground state is in some doubt; see the notes after the results.", "values": {"band_gap_eV": 0.0, "sizes_of_the_largest_moments_within_atomic_spheres_μB": {"Mn": 4.55, "In": 0.16}}, "structure": {"cell": {"a": 8.152, "b": 8.343, "c": 14.262, "alpha": 75.48, "beta": 73.42, "gamma": 60.82}, "sites": [["Rb", "2i", 0.1159, 0.1252, 0.6282], ["Rb", "2i", 0.3672, 0.3744, 0.8784], ["Mn", "2i", 0.2536, 0.2544, 0.2492], ["In", "1a", 0, 0, 0], ["In", "1h", 0.5, 0.5, 0.5], ["I", "2i", 0.1266, 0.6131, 0.1328], ["I", "2i", 0.1463, 0.6549, 0.6545], ["I", "2i", 0.2169, 0.0978, 0.1063], ["I", "2i", 0.2829, 0.3962, 0.4068], ["I", "2i", 0.36, 0.8397, 0.8365], ["I", "2i", 0.3687, 0.8784, 0.3765]], "relaxed_in": "r²SCAN+U+rVV10 (U = 1.7 eV on Mn)", "starting_structure": "a calculated one from the Alexandria database"}, "ground_state": {"method": "r²SCAN+U+rVV10", "program": "dft", "energy_above_hull_meV_per_atom": 56, "band_gap_eV": 0.0, "band_gap_with_spin_orbit_eV": 0.0, "magnetic_order": "antiferromagnetic"}, "notes_on_the_results": {"notes": ["The remaining notes are on the crystal's structure and ground state.", "The crystal's relaxation began in space group R-3 with 10 atoms in the primitive cell, and didn't keep that symmetry.", "The ground state's Fermi level lies about 0.8 eV above a gap of about 0.6 eV, with 4 electrons between them for every 40 atoms, and about 0.6 eV below a gap of about 1.3 eV, with 4 holes between them for every 40 atoms.", "The crystal comes out as a metal with its U, which suits insulators: a U favours moments, and an order of charges or orbitals that would open a gap can be missed."]}, "run_times": {"this_property": ["HSE06 single point with band energies, 2 runs (40 atoms, 4 k-points, bands at 1 k-point, spin-polarised): 94 s to 1.9 min each on 32 vCPUs (Intel Xeon).", "PBEsol+U single point, 2 runs (40 atoms, 4 k-points, spin-polarised): 17 to 20 s each on 16 vCPUs (Intel Xeon).", "PBEsol+U search for the lowest filling of the orbitals (40 atoms, 4 k-points, spin-polarised, light settings): 42 s on 16 vCPUs (Intel Xeon).", "Together these used 2.2 vCPU-hours."]}}